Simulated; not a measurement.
{"formula": "GeSe", "space_group": "Pnma", "property": "relaxed structure and ground state", "method": {"name": "LAK", "program": "VASP 6.6.1", "in_general": "The crystal is relaxed with density functional theory in VASP, a plane-wave PAW code, using LAK, a meta-GGA functional, with spin. DFT starts from a learned potential's guess (PET-MAD or PET-OMat) where that lies near the starting structure, and from the starting structure too where the guess goes far. A few collinear magnetic orders are tried wherever a moment survives, and the relaxation keeps the starting symmetry unless such an order lowers it. All this is at 0 K, for perfectly ordered crystals, without zero-point energy, spin–orbit coupling, a Hubbard U or long-range dispersion forces. VASP gives the energies, forces and stresses, and our own optimiser moves the atoms and the cell, with the stress corrected for the finite cutoff."}, "structure": {"cell": {"a": 11.695, "b": 3.809, "c": 4.973}, "sites": [["Ge", "4c", 0.1323, 0.25, 0.1445], ["Se", "4c", 0.3446, 0.25, 0.989]], "relaxed_in": "LAK", "starting_structure": "a measured one from the Crystallography Open Database", "before_relaxation": {"space_group": "Pnma", "cell": {"a": 10.79, "b": 3.82, "c": 4.38}, "sites": [["Ge", "4c", 0.121, 0.25, 0.106], ["Se", "4c", 0.352, 0.25, 0.997]]}}, "values": {"volume_Å3_per_atom": 27.7, "density_g_per_cm3": 4.54, "formation_energy_eV_per_atom": -0.16, "band_gap_eV": 1.4, "least_direct_gap_eV": 1.47, "magnetic_order": "none"}, "measured": ["Measured at an unlisted temperature: a = 10.790 Å, b = 3.820 Å and c = 4.380 Å (Okazaki, Journal of the Physical Society of Japan 13, 1151, 1958; COD 1528768). The relaxed volume is 22.7% larger. In the measured cell, the relaxed fractional coordinates put every atom within 0.21 Å of its measured place."], "notes_on_the_results": {"notes": ["Relaxed GeSe: space group Pnma, 8 atoms in the primitive cell, 27.70 Å³ per atom, 4.54 g/cm³", "Neighbours: Ge has 3 Se (2 at 2.58 and 1 at 2.60 Å) [GeSe₃ trigonal pyramid]. Se has 3 Ge (2 at 2.58 and 1 at 2.60 Å). The shortest Ge–Ge distance is 3.81 Å.", "The strongest bonds, judged by their lengths, form layers, and the shortest contact between those is Ge–Se at 3.83 Å.", "Formation energy: −0.160 eV per atom, from Ge (space group Fd-3m) and trigonal Se (space group P3_121).", "Magnetism: no moments survive from a start with parallel spins.", "Band gap (LAK): 1.40 eV, indirect, from Γ to a point near k = (0, 0.45, 0.12). The least direct gap is 1.47 eV, at Γ. Here k is in the reciprocal axes of the conventional cell."]}, "run_times": {"this_calculation": ["VASP, LAK single point (8 atoms, 24 k-points, spin-polarised, light settings): 2.2 min on 4 vCPUs (AMD EPYC).", "The learned potential PET-OMat, finite-difference Hessian to precondition DFT's relaxation, 3 runs (8 atoms): 9 to 16 s each on 4 vCPUs (Intel Xeon), summing to 36 s.", "VASP, LAK relaxation, 2 runs (8 atoms, 24 k-points): 17 min (11 steps) and 41 min (24 steps) on 4 vCPUs (AMD EPYC).", "VASP, LAK relaxation (8 atoms, 100 k-points, 7 steps): 5.7 min on 16 vCPUs (Intel Xeon).", "VASP, LAK single point with band energies (8 atoms, 40 k-points, bands at 136 k-points): 12 min on 4 vCPUs (AMD EPYC).", "Together these used 6.3 vCPU-hours."]}}